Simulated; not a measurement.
{"formula": "Bi3Te4", "space_group": "Cmmm", "property": "relaxed structure and formation energy", "method": {"name": "r²SCAN+rVV10", "program": "dft", "known_error": "On compounds with a large volume per atom in our tests, it missed measured formation enthalpies by 0.06 eV per atom and volumes by 1.7% on average. Its competing phases and elements may have used one too. Put on one zero, their energies agreed within 0.13 meV per atom in nine of ten, but about one magnetic run in fifty ended in another state."}, "notes": ["A learned potential took the relaxation's first steps, and DFT finished it. No distortion of lower symmetry was looked for, except any that an order of spins or orbitals brings, so the crystal may be unstable against one.", "The values with spin–orbit coupling rest on a further run, with no atom moved. All the others leave it out. In our tests on four compounds of Pb, formation energies lay 0.12 eV per atom below measured enthalpies on average without the coupling, and 0.03 below with it.", "The hull is built from a list of measured and predicted phases of these elements, in the same method. Most of those were relaxed by a learned potential and then loosely by DFT, which in a few left the potential's cell as it was.", "Without spin–orbit coupling, which lowers free atoms of Tl, Pb, Bi and Po, the cohesive energy is too high.", "The states at the Fermi level are averaged over about 0.1 eV.", "A label such as Bi1 counts that element's sites, in the structure's order.", "The formation energy is relative to rhombohedral Bi and trigonal Te."], "values": {"formation_energy_eV_per_atom": -0.182, "energy_above_hull_meV_per_atom": 75, "cohesive_energy_eV_per_atom": 2.7, "band_gap_eV": 0.0, "states_at_fermi_level_per_eV_per_atom": 0.41, "unenhanced_sommerfeld_coefficient_mJ_per_K2_per_mol_of_atoms": 0.96, "density_g_per_cm3": 7.56, "volume_Å3_per_atom": 35.68, "magnetic_order": "none", "formation_energy_with_spin_orbit_eV_per_atom": -0.141, "band_gap_with_spin_orbit_eV": 0.0, "states_at_fermi_level_with_spin_orbit_per_eV_per_atom": 0.35, "dimensions_of_bonding": 3, "is_polar": false, "nearest_neighbours_Å": {"Bi–Te": 3.12}, "neighbours": {"Bi1": "6 Te (4 at 3.16 and 2 at 3.18 Å) [BiTe₆ octahedron]", "Bi2": "6 Te (2 at 3.12 and 4 at 3.17 Å) [BiTe₆ octahedron]", "Te1": "4 Bi (2 at 3.12 and 2 at 3.16 Å)", "Te2": "5 Bi (4 at 3.17 and 1 at 3.18 Å)"}, "lowest_mixture_of_other_formulas": [{"formula": "Bi2Te3", "space_group": "R-3m", "share_of_atoms": 0.833, "formation_energy_eV_per_atom": -0.268, "structure_is_from": "the Materials Project"}, {"formula": "Bi4Te3", "space_group": "R-3m", "share_of_atoms": 0.167, "formation_energy_eV_per_atom": -0.202, "structure_is_from": "the Materials Project"}], "energy_above_that_mixture_meV_per_atom": 75}, "structure": {"cell": {"a": 9.014, "b": 12.466, "c": 4.445}, "sites": [["Bi", "2a", 0, 0, 0], ["Bi", "4f", 0.25, 0.25, 0.5], ["Te", "4h", 0.2494, 0, 0.5], ["Te", "4i", 0, 0.2547, 0]], "relaxed_in": "r²SCAN+rVV10", "before_relaxation": {"source": "a calculated one from the Alexandria database", "space_group": "Cmmm", "cell": {"a": 9.393, "b": 12.616, "c": 4.396}, "sites": [["Bi", "2a", 0, 0, 0], ["Bi", "4f", 0.25, 0.25, 0.5], ["Te", "4h", 0.2429, 0, 0.5], ["Te", "4i", 0, 0.2525, 0]]}}, "notes_on_the_results": {"notes": ["Through its 6 Te, Bi1 shares edges with 10 Bi. Through its 6 Te, Bi2 shares edges with 8 Bi, and corners with 6 Bi (Bi–Te–Bi 178 to 180°).", "Another structure of this formula, one built by analogy with a form of Bi₃Se₄, in space group R-3m, lies 5 meV per atom below the crystal, which counts as a tie, and its volume is about 3% smaller.", "No lower state came from starting with parallel or opposed spins."]}, "run_times": {"relaxation_and_ground_state": ["The learned potential PET-MAD, first guess at the structure, which DFT may not use (7 atoms): 15 s on 4 vCPUs (AMD EPYC).", "r²SCAN+rVV10 single point, 5 runs (7 atoms): from 6 s (120 k-points, light settings) to 18 s (120 k-points, spin-polarised, light settings) on 4 vCPUs (AMD EPYC), summing to 56 s.", "r²SCAN+rVV10 single point, 5 runs (spin-polarised, light settings): from 6 s (7 atoms, 120 k-points) to 14 s (14 atoms, 64 k-points) on 16 vCPUs (AMD EPYC), summing to 50 s.", "r²SCAN+rVV10 relaxation, 2 runs (7 atoms, 6 steps): 9 s (144 k-points) and 18 s (336 k-points) on 16 vCPUs (AMD EPYC).", "r²SCAN+rVV10 single point with band energies (7 atoms, 225 k-points, bands at 164 k-points): 11 s on 16 vCPUs (AMD EPYC).", "r²SCAN+rVV10 single point with density of states (7 atoms, 105 k-points, 840-point k-mesh for the density of states): 9 s on 16 vCPUs (AMD EPYC).", "r²SCAN+rVV10+SOC single point with density of states (7 atoms, 105 k-points, 840-point k-mesh for the density of states): 31 s on 16 vCPUs (AMD EPYC).", "Together these used 39 vCPU-minutes."]}}